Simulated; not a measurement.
{"formula": "MgZr3Co4", "space_group": "R-3m", "property": "optical response and colour of a metal", "method": {"name": "r²SCAN", "program": "dft", "known_error": "In our tests on 21 metals, its reflectance near 633 nm missed the measured one by 4 percentage points in the median, but by 19 to 28 in copper, TiN and AuAl₂, and in an earlier test by 38 in VN."}, "notes": ["The spectrum is that of independent particles, without local fields or spin–orbit coupling. The free electrons' damping isn't calculated, but taken as 0.1 eV. The transitions between bands are smeared by 0.1 eV, and their lifetimes, which would smooth peaks and dips, are left out.", "A reflectance is a flat surface's at normal incidence, and the colour is that of its mirror reflection in daylight. They and ε are means over polarisations. The film is free-standing and has that mean ε, and the sunlight is AM1.5G. The sphere is far smaller than the wavelength, and a value for a range is a mean over photon energy.", "These are the figures of the magnetic order that is given, and can change much with that order. The plasma energy and colour can be far off if the moments are false.", "The lowest plasmon is taken as the first energy at which ε₁ rises through zero with an ε₂ under 2, or under 5 if that zero is sharp. The strongest peak of energy loss can lie far higher. Over 8 eV ε₁ often grazes zero, so the plasmon can be many eV wide, and another zero could have counted. Its energy hasn't been tested against measurement.", "The remaining notes are on the crystal's structure and ground state.", "r²SCAN puts the magnetic metals Cr, Fe and Co too low in energy beside many of their compounds, so one that has been made can seem unstable, most of all where that element is among its competing phases.", "r²SCAN can give a metal moments that are too large, or that the real one lacks, and can choose the wrong order."], "values": {"unscreened_plasma_energy_of_free_electrons_eV": 3.79, "polarisation_of_plasmon_and_onset": "none, as they are those of the mean ε", "lowest_plasmon_eV": 15.46, "interband_onset_eV": null, "reflectance_percent": {"450 nm": 52, "550 nm": 50, "633 nm": 50, "650 nm": 51}, "permittivity_at_633_nm": {"ε1": 8.9, "ε2": 21}, "interband_ε2": {"0.5 eV": 53, "0.75 eV": 17, "1 eV": 13, "1.25 eV": 14, "1.5 eV": 16, "2 eV": 21, "3 eV": 19, "5 eV": 10}, "colour_CIELAB": {"L*": 76, "a*": 0, "b*": -2, "C*": 2}, "sunlight_absorbed_by_an_opaque_piece_percent": 48, "daylight_through_a_10_nm_film_percent": 21, "width_of_hyperbolic_range_eV": 0.0, "absorption_of_a_small_sphere_in_water_um2_per_um3": {"400 to 700 nm": 10, "700 to 1350 nm": 5.7}, "mean_interband_ε2_from_800_to_2500_nm": 18}, "structure": {"cell": {"a": 4.459, "c": 21.884}, "sites": [["Mg", "3a", 0, 0, 0], ["Zr", "3b", 0, 0, 0.5], ["Zr", "6c", 0, 0, 0.2555], ["Co", "6c", 0, 0, 0.1276], ["Co", "6c", 0, 0, 0.3783]], "relaxed_in": "r²SCAN", "starting_structure": "a guess, made by putting other elements into a known structure and scaling its cell"}, "ground_state": {"method": "r²SCAN", "program": "dft", "energy_above_hull_meV_per_atom": 12, "magnetic_order": "ferromagnetic"}, "notes_on_the_results": {"notes": ["The mean ε₁ first rises through zero at 1.01 eV, but with an ε₂ of 14 that is too damped to count as a plasmon. The lowest zero that is sharp, or has little loss, is the plasmon at 15.46 eV.", "Up to 8 eV, the mean ε₂ of the transitions between bands has a local peak of 22 at 2.5 eV. It is already over 1 at 0.3 eV, the lowest energy that is looked at, so no onset is given. A clear window, in which it stays under 1 just above the plasmon, is looked for only where the plasmon lies under 5 eV.", "At 633 nm, depending on the polarisation, it reflects 50% across c and 52% along c, a contrast of 2 points.", "Between 0.5 and 5 eV, a small sphere of it in water absorbs with its most prominent peak at 1.02 eV, where its cross-section for each volume is 7.3 μm² per μm³ and ε is −1.4 + 13i for the polarisation that absorbs most. By 5 eV that cross-section has risen further, to 51. The sphere's plasmon needs ε₁ near −3.5 and a small ε₂.", "From 0.95 eV to 1.05 eV, ε₁ is negative for one polarisation and positive for another, and that is the widest of several such stretches. But to count as hyperbolic it has to be larger in size than ε₂ in both, and no such range is 0.05 eV wide. Within that stretch it comes nearest at 1.00 eV, where ε is −2.4 + 14i across c and 3.0 + 15i along c."]}, "run_times": {"this_property": ["r²SCAN single point with independent-particle optics (8 atoms, 864 k-points, 133 bands, k·p interpolation between the k-points, spin-polarised): 70 s on 16 vCPUs (AMD EPYC)."]}}